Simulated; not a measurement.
{"formula": "BaCrF5", "space_group": "C2/c", "property": "Bader charges", "method": {"name": "r²SCAN+U (U = 1 eV on Cr), with Bader's analysis of the density", "program": "our DFT code", "known_error": "In our tests on over 100 crystals, our DFT code's and VASP's mean charges of an element differed by 0.01 e in the median, and by about 0.3 e at most, in perchlorates, where our DFT code's match a calculation with all the electrons."}, "notes": ["A Bader charge is not an oxidation state: in a salt it's usually smaller, and in an alloy it also counts how the atoms share the space.", "Our own script averages the atoms' charges, and gives any maximum of the density on a bond between two like atoms of a non-metal or metalloid to those atoms.", "The remaining notes are on the crystal's structure and ground state.", "In our tests on five chlorides and bromides, the gap in r²SCAN with a U was up to 1.5 eV too narrow. We have tested no fluoride, whose gap may be several eV too narrow.", "r²SCAN+U can choose the wrong magnetic order, or give one to a crystal that really has none."], "caution": "The crystal's structure or ground state is in some doubt; see the notes after the results.", "values": {"mean_charges_e": {"Ba": 1.75, "Cr": 2.08, "F": -0.77}, "mean_basin_volumes_Å3": {"Ba": 25.1, "Cr": 7.6, "F": 16.6}}, "structure": {"cell": {"a": 9.626, "b": 7.073, "c": 7.866, "beta": 113.99}, "sites": [["Ba", "4e", 0, 0.4516, 0.25], ["Cr", "4a", 0, 0, 0], ["F", "4e", 0, 0.0545, 0.25], ["F", "8f", 0.0226, 0.2662, 0.975], ["F", "8f", 0.2116, 0.0323, 0.6085]], "relaxed_in": "r²SCAN+U (U = 1 eV on Cr)", "starting_structure": "a calculated one from the Alexandria database"}, "ground_state": {"method": "r²SCAN+U", "program": "our DFT code", "energy_above_hull_meV_per_atom": 95, "magnetic_order": "antiferromagnetic"}, "notes_on_the_results": {"notes": ["The basins leave out 6% of the cell, where the density is under 0.001 electrons per bohr³.", "The remaining notes are on the crystal's structure and ground state.", "The crystal lies 95 meV per atom above another structure of this formula, one from the Materials Project in space group P2_12_12_1.", "In rougher runs, whose k-points may differ, another magnetic order lies only 3.0 meV per Cr above the one that is given, and has a gap in r²SCAN+U that is about 0.4 eV narrower."]}, "run_times": {"this_property": ["Our DFT code, r²SCAN+U single point with Bader charges (14 atoms, 192 k-points, spin-polarised): 42 s on 16 vCPUs (AMD EPYC)."]}}